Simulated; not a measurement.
{"molecule": "OsO3F", "what": "How fluorotrioxoosmium ionises, takes up an electron and breaks into ions, in the gas", "formula": "FO3Os", "about": "Each species is calculated as one molecule in vacuum, in its lowest form found. Molecules are chosen to fill series, and some have never been made.", "series": ["The ions of MO3F, in the gas", "The ions of OsOₙF, in the gas", "The ions of OsO3Fₙ, in the gas", "Ions by the loss of O from MO3F, in the gas", "Ions by the loss of O from OsOₙF, in the gas", "Ions by the loss of O from OsO3Fₙ, in the gas", "Ions by the loss of F from MO3F, in the gas", "Ions by the loss of F from OsOₙF, in the gas"], "method": {"program": "PySCF 2.15.1, with density fitting. Our own code converges most of its orbitals, by direct minimisation, moves the atoms, and does some of its sums in a faster order.", "structures": "Relaxed in ωB97X-D3(BJ) and def2-TZVP (def2-SVP on C and H past 12 atoms), with core potentials beyond Kr, and with diffuse s and p functions for an anion. Differences of its forces gave the harmonic vibrations. Hirshfeld's charges and spins rest on spherical, spin-restricted Hartree–Fock atoms in their ground configurations, with fractional fillings.", "search": "A neutral's shapes, conformers and spins were searched with the learned potential OrbMol-v2, and then with DFT. Each ion was relaxed in its likely spins, first in def2-SVP, from the neutral's structure, from forms that the potential proposed and, with up to 8 atoms, from stretched and bent ones. It's the lowest form that any start reached, even if its bonds changed. Other isomers weren't searched for, and may lie lower.", "energies": "Differences of single points on those structures, with all electrons and scalar relativity (X2C), in x2c-TZVPPall with diffuse s, p and d functions (on H, x2c-TZVPall with a diffuse s). Each electronic state is the lowest found in ωB97X-D3(BJ), and the other methods start from it. Open shells are unrestricted, and so is a singlet where that was found to lower it. The main method is ωB97M-V, whose VV10 term is added after convergence, and B2GP-PLYP is a double hybrid. Each species has the spin that is lowest in ωB97M-V, unless all three other functionals put another lower. PBE0, and r²SCAN more so, tend to spread a hole or an extra electron too widely, which makes such ions too stable. An anion counts only if it holds its electron, in ωB97M-V and at its own structure, since the energy of one that doesn't depends on the basis.", "CCSD(T)": "On BHandHLYP's determinant of the same state, in x2c-QZVPPall with diffuse s to f functions (on H, x2c-TZVPPall with diffuse s and p). The empty orbitals are cut to the natural ones with fillings over about 10⁻⁴, and MP2 adds the rest. The valence is correlated, with the outer core of groups 1 to 12 and the filled d shell of groups 13 and 14. It isn't extrapolated to a complete basis.", "shared_terms": "Every method's value includes the same spin–orbit shift, from two-component X2C with Boettger's screening, in a split-valence basis, with 30% exact and 70% non-collinear Slater exchange, whose spin part is scaled where a transition metal's spin would otherwise change. In tests that scaling itself lowered a state by up to 0.14 eV (2% of an ionisation energy), and which states had it isn't recorded. The shift can also miss much of a degenerate level's lowering, which matters most in small radicals of heavy metals. Adiabatic values and thresholds are for 0 K, with the same unscaled zero-point energies. Vertical ones have none. An affinity is positive where the anion lies below the neutral.", "neutrals_whose_search_was_refined_in_PBE0-D3(BJ)_in_dft": ["OsO3"]}, "checks_against_measurements": ["On 24 measured vertical ionisation energies of transition metals' compounds (d⁰ and d¹⁰ halides and oxides, metallocenes and two carbonyls), ωB97M-V is off by a mean of 0.22 eV (2.3%), which passes the limit of 5% that was set beforehand, as do its trends. It had no case like this one, so this counts as unchecked.", "On 23 measured adiabatic ionisation energies of transition metals' compounds (small oxides, carbonyls, Cp compounds and three monofluorides), ωB97M-V is off by a mean of 0.22 eV (2.9%), which passes the limit of 5% that was set beforehand, as do its trends. It had no case like this one, so this counts as unchecked.", "On 36 measured adiabatic electron affinities of transition metals' compounds (mostly oxides and carbonyls, with only two halides), ωB97M-V is off by a mean of 0.20 eV (9.8%), which passes the limit of 12% that was set beforehand, as do its trends. It had no case like this one, so this counts as unchecked.", "On 14 measured vertical detachment energies (two thirds of them of metal halides' closed-shell anions), ωB97M-V is off by a mean of 0.13 eV (2.7%), but that is too few to judge. It gave no value for 1 more. Its mean signed error is -2.0%, and its largest is 0.22 eV. Its differences between related molecules are 17% off, and 5 of the 5 that are clearly not zero have the right sign. The other methods' mean errors are PBE0-D3(BJ) 11.1% on 14, r²SCAN-D4 15.0% on 14, B2GP-PLYP-D3(BJ) 5.4% on 14, CCSD(T) 1.2% on 14.", "On 16 measured thresholds of dissociative ionisation (of halomethanes, three hydrides and three carbonyls), ωB97M-V is off by a mean of 0.25 eV (2.1%), which passes the limit of 3% that was set beforehand, as do its trends. It had no case like this one, so this counts as unchecked.", "Vertical affinities and the other thresholds have no check of their own."], "check_of_the_search": "120 of these molecules, of up to 25 atoms, were drawn at random and calculated again from other starts, with twice the search. Of 63 main-group ones, 59 kept their ionisation energies and adiabatic affinity within 0.05 eV (about 0.5% of an ionisation energy), and in 1 a value changed by over 0.2 eV or only one search found the ion. Of 57 with a transition metal, 54 kept their ionisation energies and adiabatic affinity within 0.05 eV (about 0.5% of an ionisation energy), and in none a value changed by over 0.2 eV or only one search found the ion.", "check_in_a_second_code": "Psi4 1.11 repeated ωB97M-V's single points for 56 small molecules drawn at random, from its own first guess and with no search for the electronic state. Of 99 adiabatic ionisation energies and affinities, 88 agree within 0.02 eV (about 0.2% of an ionisation energy, or 1% of an affinity), and 9 differ by over 0.1 eV. In 8 of those Psi4's total energies are the higher, as they would be if it stopped in a higher state. The median difference is 0.3 meV. ", "doubts": ["Some of these results are doubtful; see the notes after them."], "ionisation": {"vertical_ionisation_energy": {"eV": {"ωB97M-V": 10.4, "PBE0-D3(BJ)": 10.25, "r²SCAN-D4": 9.86, "B2GP-PLYP-D3(BJ)": 9.28, "CCSD(T)": 9.73}, "agreement": "They agree on its sign, and span 1.12 eV (11% of ωB97M-V's).", "of_which_eV": {"spin–orbit": 0.07}}, "adiabatic_ionisation_energy": {"eV": {"ωB97M-V": 9.74, "PBE0-D3(BJ)": 9.59, "r²SCAN-D4": 9.31, "B2GP-PLYP-D3(BJ)": 8.89, "CCSD(T)": 9.34}, "agreement": "They agree on its sign, and span 0.85 eV (9% of ωB97M-V's).", "of_which_eV": {"zero-point": 0.04, "spin–orbit": 0.04}}, "the_ion's_relaxation_from_the_neutral's_structure_in_ωB97M-V_eV": -0.68, "the_orbital_that_is_emptied_in_ωB97M-V": {"percent_on": {"O 2p": 48, "Os 5d": 42, "F 2p": 6}, "rms_radius_Å": 1.4, "without_that_electron_it_is_a": "singlet"}}, "attachment": {"vertical_electron_affinity": {"eV": {"ωB97M-V": 2.53, "PBE0-D3(BJ)": 2.37, "r²SCAN-D4": 2.07, "B2GP-PLYP-D3(BJ)": 2.12, "CCSD(T)": 2.14}, "agreement": "They agree on its sign, and span 0.46 eV (18% of ωB97M-V's).", "of_which_eV": {"spin–orbit": 0.06}}, "adiabatic_electron_affinity": {"eV": {"ωB97M-V": 3.24, "PBE0-D3(BJ)": 3.05, "r²SCAN-D4": 2.97, "B2GP-PLYP-D3(BJ)": 3.32, "CCSD(T)": 3.3}, "agreement": "They agree on its sign, and span 0.35 eV (11% of ωB97M-V's).", "of_which_eV": {"zero-point": 0.01, "spin–orbit": 0.02}}, "anion's_vertical_detachment_energy": {"eV": {"ωB97M-V": 4.14, "PBE0-D3(BJ)": 3.93, "r²SCAN-D4": 3.67, "B2GP-PLYP-D3(BJ)": 4.66, "CCSD(T)": 3.94}, "agreement": "They agree on its sign, and span 0.99 eV (24% of ωB97M-V's).", "of_which_eV": {"spin–orbit": 0.06}}, "the_ion's_relaxation_from_the_neutral's_structure_in_ωB97M-V_eV": -0.73, "the_extra_electron's_orbital_in_the_relaxed_anion_in_ωB97M-V": {"percent_on": {"Os 5d": 44, "O 2p": 35, "Os 6s": 13, "F 2p": 6}, "rms_radius_Å": 1.5, "without_that_electron_it_is_a": "doublet"}}, "breaking": {"a_threshold_is": "The least energy that an electron has to bring, for two parts at rest in their lowest forms. An ion can appear later than that, since no barrier or rate of breaking is calculated, and attachment happens only at the molecule's resonances, which aren't calculated either. A negative threshold means that the step gives out energy. To break a bond into neutrals or an ion pair, an electron usually has to excite the molecule first, which can take several eV more than the energy given. Only the breaks that are listed were calculated, and another, such as one within a ligand or the loss of H2 or HX, may need less.", "breaks": [{"parts": [{"species": "OsO2F", "name": "fluorodioxoosmium", "spins": {"OsO2F": "doublet", "OsO2F⁺": "singlet", "OsO2F⁻": "singlet"}, "in_ωB97M-V_eV": {"adiabatic ionisation energy": 10.31, "adiabatic electron affinity": 2.64}}, {"species": "O", "name": "oxygen atom", "spins": {"O": "triplet", "O⁺": "quartet", "O⁻": "doublet"}, "in_ωB97M-V_eV": {"adiabatic ionisation energy": 13.79, "adiabatic electron affinity": 1.47}}], "thresholds": [{"bond dissociation energy at 0 K": "OsO3F → OsO2F + O", "eV": {"ωB97M-V": 3.54, "PBE0-D3(BJ)": 3.83, "r²SCAN-D4": 4.32, "B2GP-PLYP-D3(BJ)": 3.82, "CCSD(T)": 3.77}, "agreement": "They agree on its sign, and span 0.78 eV (22% of ωB97M-V's).", "of_which_eV": {"zero-point": -0.1, "spin–orbit": 0.01}}, {"dissociative ionisation": "e⁻ + OsO3F → OsO2F⁺ + O + 2 e⁻", "eV": {"ωB97M-V": 13.85, "PBE0-D3(BJ)": 14.11, "r²SCAN-D4": 14.47, "B2GP-PLYP-D3(BJ)": 13.84, "CCSD(T)": 13.88}, "agreement": "They agree on its sign, and span 0.63 eV (5% of ωB97M-V's).", "of_which_eV": {"zero-point": -0.08, "spin–orbit": -0.06}, "dissociation_energy_of_OsO3F⁺_into_these_in_ωB97M-V_eV": 4.12}, {"dissociative ionisation": "e⁻ + OsO3F → OsO2F + O⁺ + 2 e⁻", "eV": {"ωB97M-V": 17.33, "PBE0-D3(BJ)": 17.66, "r²SCAN-D4": 18.01, "B2GP-PLYP-D3(BJ)": 17.47, "CCSD(T)": 17.28}, "agreement": "They agree on its sign, and span 0.73 eV (4% of ωB97M-V's).", "of_which_eV": {"zero-point": -0.1, "spin–orbit": 0.01}, "dissociation_energy_of_OsO3F⁺_into_these_in_ωB97M-V_eV": 7.59}, {"dissociative attachment": "e⁻ + OsO3F → OsO2F⁻ + O", "eV": {"ωB97M-V": 0.9, "PBE0-D3(BJ)": 1.35, "r²SCAN-D4": 2.03, "B2GP-PLYP-D3(BJ)": 1.37, "CCSD(T)": 1.18}, "agreement": "They agree on its sign, and span 1.13 eV (126% of ωB97M-V's).", "of_which_eV": {"zero-point": -0.11, "spin–orbit": 0.04}, "dissociation_energy_of_OsO3F⁻_into_these_in_ωB97M-V_eV": 4.14}, {"dissociative attachment": "e⁻ + OsO3F → OsO2F + O⁻", "eV": {"ωB97M-V": 2.07, "PBE0-D3(BJ)": 2.46, "r²SCAN-D4": 2.83, "B2GP-PLYP-D3(BJ)": 2.45, "CCSD(T)": 2.38}, "agreement": "They agree on its sign, and span 0.76 eV (37% of ωB97M-V's).", "of_which_eV": {"zero-point": -0.1, "spin–orbit": 0.01}, "dissociation_energy_of_OsO3F⁻_into_these_in_ωB97M-V_eV": 5.32}, {"ion pair": "e⁻ + OsO3F → OsO2F⁺ + O⁻ + e⁻", "eV": {"ωB97M-V": 12.38, "PBE0-D3(BJ)": 12.74, "r²SCAN-D4": 12.98, "B2GP-PLYP-D3(BJ)": 12.46, "CCSD(T)": 12.49}, "agreement": "They agree on its sign, and span 0.60 eV (5% of ωB97M-V's).", "of_which_eV": {"zero-point": -0.08, "spin–orbit": -0.06}}]}, {"parts": [{"species": "OsO3", "name": "osmium trioxide", "spins": {"OsO3": "singlet", "OsO3⁺": "doublet", "OsO3⁻": "doublet"}, "in_ωB97M-V_eV": {"adiabatic ionisation energy": 11.37, "adiabatic electron affinity": 2.51}}, {"species": "F", "name": "fluorine atom", "spins": {"F": "doublet", "F⁺": "triplet", "F⁻": "singlet"}, "in_ωB97M-V_eV": {"adiabatic ionisation energy": 17.43, "adiabatic electron affinity": 3.34}}], "thresholds": [{"bond dissociation energy at 0 K": "OsO3F → OsO3 + F", "eV": {"ωB97M-V": 2.58, "PBE0-D3(BJ)": 2.77, "r²SCAN-D4": 3.1, "B2GP-PLYP-D3(BJ)": 2.47, "CCSD(T)": 2.53}, "agreement": "They agree on its sign, and span 0.63 eV (24% of ωB97M-V's).", "of_which_eV": {"zero-point": -0.06, "spin–orbit": 0.03}}, {"dissociative ionisation": "e⁻ + OsO3F → OsO3⁺ + F + 2 e⁻", "eV": {"ωB97M-V": 13.95, "PBE0-D3(BJ)": 13.91, "r²SCAN-D4": 13.99, "B2GP-PLYP-D3(BJ)": 13.85, "CCSD(T)": 13.65}, "agreement": "They agree on its sign, and span 0.34 eV (2% of ωB97M-V's).", "of_which_eV": {"zero-point": -0.05, "spin–orbit": 0.02}, "dissociation_energy_of_OsO3F⁺_into_these_in_ωB97M-V_eV": 4.21}, {"dissociative ionisation": "e⁻ + OsO3F → OsO3 + F⁺ + 2 e⁻", "eV": {"ωB97M-V": 20.01, "PBE0-D3(BJ)": 20.2, "r²SCAN-D4": 20.62, "B2GP-PLYP-D3(BJ)": 19.84, "CCSD(T)": 19.86}, "agreement": "They agree on its sign, and span 0.78 eV (4% of ωB97M-V's).", "of_which_eV": {"zero-point": -0.06, "spin–orbit": 0.03}, "dissociation_energy_of_OsO3F⁺_into_these_in_ωB97M-V_eV": 10.28}, {"dissociative attachment": "e⁻ + OsO3F → OsO3⁻ + F", "eV": {"ωB97M-V": 0.07, "PBE0-D3(BJ)": 0.3, "r²SCAN-D4": 0.73, "B2GP-PLYP-D3(BJ)": 0.28, "CCSD(T)": 0.22}, "agreement": "They agree on its sign, and span 0.66 eV (943% of ωB97M-V's).", "of_which_eV": {"zero-point": -0.1, "spin–orbit": 0.04}, "dissociation_energy_of_OsO3F⁻_into_these_in_ωB97M-V_eV": 3.32}, {"dissociative attachment": "e⁻ + OsO3F → OsO3 + F⁻", "eV": {"ωB97M-V": -0.75, "PBE0-D3(BJ)": -0.45, "r²SCAN-D4": -0.19, "B2GP-PLYP-D3(BJ)": -0.89, "CCSD(T)": -0.81}, "agreement": "They agree on its sign, and span 0.70 eV (93% of ωB97M-V's).", "of_which_eV": {"zero-point": -0.06, "spin–orbit": 0.03}, "dissociation_energy_of_OsO3F⁻_into_these_in_ωB97M-V_eV": 2.49}, {"ion pair": "e⁻ + OsO3F → OsO3⁺ + F⁻ + e⁻", "eV": {"ωB97M-V": 10.61, "PBE0-D3(BJ)": 10.69, "r²SCAN-D4": 10.71, "B2GP-PLYP-D3(BJ)": 10.49, "CCSD(T)": 10.31}, "agreement": "They agree on its sign, and span 0.40 eV (4% of ωB97M-V's).", "of_which_eV": {"zero-point": -0.05, "spin–orbit": 0.02}}]}], "notes": ["In ωB97M-V the lowest dissociative ionisation here is e⁻ + OsO3F → OsO2F⁺ + O + 2 e⁻, at 13.85 eV. Another is lower in PBE0-D3(BJ), r²SCAN-D4 and CCSD(T).", "In ωB97M-V the lowest dissociative attachment here is e⁻ + OsO3F → OsO3 + F⁻, at -0.75 eV. It's the lowest in the other methods too."]}, "structures": [{"species": "OsO3F", "spin": "doublet", "⟨S²⟩_in_ωB97M-V": 0.76, "starts_relaxed": {"by the learned potential": 16, "by DFT": 5}, "in_ωB97X-D3(BJ)": {"parts": [{"part": "Os", "count": 1, "Hirshfeld_charge_e": 0.89, "Hirshfeld_spin": 0.49}, {"part": "O", "count": 2, "distances_Å": {"Os–O": 1.68}, "Hirshfeld_charge_e": -0.23, "Hirshfeld_spin": 0.01}, {"part": "O", "count": 1, "distances_Å": {"Os–O": 1.72}, "Hirshfeld_charge_e": -0.24, "Hirshfeld_spin": 0.45}, {"part": "F", "count": 1, "distances_Å": {"Os–F": 1.866}, "Hirshfeld_charge_e": -0.19, "Hirshfeld_spin": 0.05}], "angles_degrees": {"F–Os–O": [93, 113], "O–Os–O": [109, 118]}, "zero_point_energy_eV": 0.313, "harmonic_wavenumbers_cm⁻¹": "160 214 280 315 328 678 963 1032 1080", "atoms_Å": "Os 0.000 0.000 0.000; O 0.432 -1.483 -0.660; O -1.630 0.295 0.282; O 0.630 1.256 -0.993; F 1.077 0.488 1.444"}}, {"species": "OsO3F⁺", "spin": "singlet", "spins_relaxed": ["singlet", "triplet"], "starts_relaxed": {"by the learned potential": 26, "by DFT": 10}, "in_ωB97X-D3(BJ)": {"parts": [{"part": "Os", "count": 1, "Hirshfeld_charge_e": 1.22}, {"part": "O", "count": 3, "distances_Å": {"Os–O": 1.655}, "Hirshfeld_charge_e": -0.06}, {"part": "F", "count": 1, "distances_Å": {"Os–F": 1.796}, "Hirshfeld_charge_e": -0.04}], "angles_degrees": {"F–Os–O": [110], "O–Os–O": [109]}, "zero_point_energy_eV": 0.355, "harmonic_wavenumbers_cm⁻¹": "252 253 330 376 376 788 1106 1106 1143", "atoms_Å": "Os 0.000 0.000 0.000; O 0.291 -1.521 -0.583; O -1.628 0.176 0.233; O 0.499 1.106 -1.125; F 0.877 0.250 1.547"}}, {"species": "OsO3F⁻", "spin": "singlet", "spins_relaxed": ["singlet", "triplet"], "electronic_energies_of_other_low_spins_over_this_one_eV": {"triplet": {"ωB97M-V": 0.27, "PBE0-D3(BJ)": 0.24, "r²SCAN-D4": 0.35, "B2GP-PLYP-D3(BJ)": 0.6}}, "starts_relaxed": {"by the learned potential": 44, "by DFT": 19}, "in_ωB97X-D3(BJ)": {"parts": [{"part": "Os", "count": 1, "Hirshfeld_charge_e": 0.51}, {"part": "O", "count": 2, "distances_Å": {"Os–O": 1.716}, "Hirshfeld_charge_e": -0.39}, {"part": "O", "count": 1, "distances_Å": {"Os–O": 1.708}, "Hirshfeld_charge_e": -0.37}, {"part": "F", "count": 1, "distances_Å": {"Os–F": 1.97}, "Hirshfeld_charge_e": -0.36}], "angles_degrees": {"F–Os–O": [86, 146], "O–Os–O": [105, 136]}, "zero_point_energy_eV": 0.301, "harmonic_wavenumbers_cm⁻¹": "198 248 285 309 390 512 943 950 1016", "atoms_Å": "Os 0.000 0.000 0.000; O 0.387 -1.672 -0.038; O -1.705 0.064 -0.068; O 0.535 1.413 -0.814; F 1.596 0.209 1.135"}}], "notes_on_the_results": {"doubts": ["ωB97M-V is 0.67 eV from CCSD(T) for the vertical ionisation energy (and over 0.35 eV for the vertical electron affinity and the adiabatic ionisation energy), so the main value is unsure.", "CCSD(T) is unsure, since its triples move it by 0.68 eV for e⁻ + OsO3F → OsO2F⁻ + O (and over 0.6 eV for the vertical ionisation energy and 2 more thresholds).", "In the reference determinant of B2GP-PLYP-D3(BJ), OsO3⁺ is a mixture of spins (⟨S²⟩ is 0.93, against 0.75 for a pure doublet), which makes B2GP-PLYP-D3(BJ) less sure.", "In the reference determinant of B2GP-PLYP-D3(BJ), OsO3F at the anion's structure is a mixture of spins (⟨S²⟩ is 1.06, against 0.75 for a pure doublet), which makes B2GP-PLYP-D3(BJ) less sure."]}, "run_times": ["search over shapes, conformers and spins, with the learned potential OrbMol-v2, 2 runs (4 to 5 atoms): 15 s each on 4 vCPUs (AMD EPYC).", "ωB97X-D3(BJ) relaxations of a neutral species, with its vibrations, and its single points in four functionals and with spin–orbit coupling, and its ions at that structure, its Hartree–Fock orbitals and its dipole in small fields, in PySCF, 5 runs (1 to 5 atoms): 14 to 1,260 s each on 4 vCPUs (AMD EPYC).", "CCSD(T) in a quadruple-zeta basis, in PySCF, 18 runs (4 to 5 atoms): 77 to 1,632 s each on 16 vCPUs (AMD EPYC, Intel Xeon).", "search over the ions' shapes, conformers and spins, with the learned potential OrbMol-v2, 3 runs (4 to 5 atoms): 16 to 35 s each on 4 vCPUs (AMD EPYC).", "ωB97X-D3(BJ) relaxations of a cation, with its vibrations, and its single points in four functionals and with spin–orbit coupling, in PySCF, 5 runs (1 to 5 atoms): 7 to 759 s each on 4 vCPUs (AMD EPYC, Intel Xeon).", "ωB97X-D3(BJ) relaxations of an anion, with its vibrations, and its single points in four functionals and with spin–orbit coupling, in PySCF, 5 runs (1 to 5 atoms): 10 to 1,509 s each on 4 vCPUs (AMD EPYC, Intel Xeon).", "CCSD(T) in a quadruple-zeta basis, in PySCF, 6 runs (1 atoms): 5 to 10 s each on 4 vCPUs (AMD EPYC)."]}